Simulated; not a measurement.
{"formula": "Na2MnCl4", "space_group": "Cmmm", "property": "refractive index and optical absorption", "method": {"name": "r²SCAN+U+rVV10 by independent particles, moved to HSE06's gap, without excitons, local fields, phonons or spin–orbit coupling", "program": "dft", "known_error": "We have no test on magnets, and in our tests on 54 other crystals with direct gaps over 1.2 eV, it missed the refractive index measured below the gap by 3% on average."}, "notes": ["In a magnet one shift for all transitions is crude, and those within an ion's own shell, which colour many such crystals, are missing.", "The onsets share the error of HSE06's gap. We have no test on such salts of divalent manganese, and in our tests on ten ionic halides without moments, to which it gave 4 to 6 eV, HSE06 was 1.1 to 2.6 eV narrower than the measured band gap.", "The remaining notes are on the crystal's structure and ground state.", "In our tests on five chlorides and bromides, the gap in r²SCAN with a U was up to 1.5 eV too narrow.", "r²SCAN+U+rVV10 can choose the wrong magnetic order, or give one to a crystal that really has none."], "caution": "The crystal's structure or ground state is in some doubt; see the notes after the results.", "values": {"refractive_index_at_long_wavelengths": 1.65, "electronic_permittivity": 2.73, "refractive_index_at_589_nm": 1.67, "refractive_index_at_589_nm_by_polarisation": {"along a": 1.66, "along b": 1.67, "along c": 1.68}, "birefringence_at_long_wavelengths": 0.021, "birefringence_at_589_nm": 0.023, "abbe_number": 45, "onset_of_direct_absorption_at_1_per_μm_eV": 6.15, "onset_above_band_gap_eV": 0.98, "onset_of_direct_absorption_at_10_per_μm_eV": 6.89, "direct_absorption_at_589_nm_per_μm": 0, "efficiency_of_an_ideal_solar_cell_0.5_μm_thick_by_direct_absorption_percent": 0.0}, "structure": {"cell": {"a": 7.898, "b": 11.019, "c": 3.798}, "sites": [["Na", "4e", 0.25, 0.25, 0], ["Mn", "2c", 0.5, 0, 0.5], ["Cl", "4g", 0.2795, 0, 0], ["Cl", "4j", 0, 0.2695, 0.5]], "relaxed_in": "r²SCAN+U+rVV10 (U = 1.7 eV on Mn)", "starting_structure": "a calculated one from the Alexandria database"}, "ground_state": {"method": "r²SCAN+U+rVV10", "program": "dft", "energy_above_hull_meV_per_atom": 2, "magnetic_order": "antiferromagnetic", "kind_of_order_is_decided_in_this_method": false}, "notes_on_the_results": {"notes": ["Every transition is moved up by 0.80 eV, which makes the least direct gap 5.17 eV, as in HSE06. That is also its band gap.", "The transition across r²SCAN+U+rVV10's least direct gap is forbidden or nearly so: its Kane energy 2|p|²/m is under 0.01 eV. The first transition at that point whose mean Kane energy is 1 eV or more lies 1.61 eV higher.", "Direct absorption that is under 1 per μm, but can still matter in a thick piece, begins at the least direct gap of 5.17 eV.", "Some polarisation reaches 1 per μm at 6.13 eV, and at 6.25 eV all of them do, a spread of 0.12 eV. By axis, it is first reached at 6.25 eV along a, 6.13 eV along b and 6.16 eV along c.", "Up to 12 eV, the mean ε₂, smoothed by 0.1 eV, has peaks of 2.4 at 7.5 eV, 2.6 at 8.5 eV, 3.0 at 9.3 eV and 4.1 at 10.7 eV.", "The remaining notes are on the crystal's structure and ground state.", "The magnetic order is undecided, since the lowest states are too close to rank with confidence."]}, "run_times": {"this_property": ["HSE06 single point with band energies (14 atoms, 20 k-points, bands at 8 k-points, spin-polarised): 25 s on 16 vCPUs (Intel Xeon).", "r²SCAN+U+rVV10 single point with independent-particle optics (14 atoms, 120 k-points, 60-point k-mesh for the optics, 133 bands, k·p interpolation between the k-points, spin-polarised): 57 s on 16 vCPUs (Intel Xeon).", "r²SCAN+U+rVV10 single point with independent-particle optics (14 atoms, 120 k-points, 1 k-point for the optics, 42 empty bands, spin-polarised): 38 s on 16 vCPUs (Intel Xeon).", "Together these used 32 vCPU-minutes."]}}